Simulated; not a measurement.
{"formula": "BaAuTeF", "space_group": "P4/nmm", "property": "Seebeck coefficient against doping and temperature", "of": {"carriers": "holes"}, "method": {"name": "Boltzmann equation at a constant relaxation time, on HSE06's bands with spin–orbit coupling, as our own script fitted them to its levels and r²SCAN's", "program": "The DFT code and BoltzTraP2 26.3.1", "known_error": "In our tests on 16 doped crystals with gaps under 1 eV in r²SCAN, it missed 66 measured coefficients by 20 μV/K in the median, and nine in ten by under 70. Our checks add no k-points between the lines that a note describes, so a value can occasionally be off by several times what they show, above all where many bands cross near an edge, as in a supercell."}, "notes": ["Each mass is that of one parabolic band with as many holes and the same conductivity or Seebeck coefficient.", "While one sign of carrier conducts, the coefficient depends on how the relaxation time changes with energy, and not on its length. The second set of values has scattering in proportion to the density of states, which in doped crystals missed measurements by more, nearly always falling short, and sometimes had the wrong sign.", "Doping only moves the Fermi level in the static crystal's bands, which is crude at 10²¹ per cm³. Phonon drag and polarons are left out, and whether the crystal can be so doped or so heated isn't calculated.", "The remaining notes are on the crystal's structure and ground state.", "Without spin–orbit coupling, a narrow gap in r²SCAN+rVV10 of a compound of Sb, Te, Hg or Tl can be too wide as well as too narrow."], "caution": "Some of these results are doubtful; see the notes after them.", "structure": {"origin_choice": 2, "cell": {"a": 4.563, "c": 9.161}, "sites": [["Ba", "2c", 0.25, 0.25, 0.3486], ["Au", "2a", 0.75, 0.25, 0], ["Te", "2c", 0.25, 0.25, 0.8128], ["F", "2b", 0.75, 0.25, 0.5]], "relaxed_in": "r²SCAN+rVV10", "starting_structure": "a calculated one from the Alexandria database"}, "values": {"net_doping_per_cm3": [1e+18, 1e+19, 1e+20, 1e+21], "seebeck_coefficient_microvolt_per_K": {"300 K": [485, 288, 103, 38], "600 K": [561, 363, 174, 66], "900 K": [616, 419, 229, 89]}, "seebeck_coefficient_with_scattering_by_density_of_states_microvolt_per_K": {"300 K": [461, 265, 82, 22], "600 K": [527, 329, 136, 31], "900 K": [567, 371, 177, 44]}, "seebeck_coefficient_by_axis_microvolt_per_K": {"a": {"300 K": [485, 288, 103, 38], "600 K": [561, 363, 174, 65], "900 K": [616, 419, 228, 89]}, "c": {"300 K": [null, null, null, null], "600 K": [null, null, null, null], "900 K": [null, null, null, null]}}, "conductivity_over_relaxation_time_1e18_per_ohm_m_s": {"300 K": [0.05, 0.49, 4.4, 30], "600 K": [0.043, 0.42, 3.9, 29], "900 K": [0.038, 0.37, 3.6, 28]}, "conductivity_over_relaxation_time_by_axis_1e18_per_ohm_m_s": {"a": {"300 K": [0.075, 0.74, 6.6, 45], "600 K": [0.064, 0.63, 5.9, 44], "900 K": [0.056, 0.56, 5.3, 42]}, "c": {"300 K": [null, null, null, null], "600 K": [null, null, null, null], "900 K": [null, null, null, null]}}, "undoped_seebeck_coefficient_microvolt_per_K": {"600 K": -248, "900 K": -189}, "undoped_seebeck_coefficient_with_scattering_by_density_of_states_microvolt_per_K": {"600 K": -674, "900 K": -454}, "undoped_seebeck_coefficient_by_axis_microvolt_per_K": {"a": {"600 K": -212, "900 K": -165}, "c": {"600 K": -1225, "900 K": -877}}, "undoped_conductivity_over_relaxation_time_1e18_per_ohm_m_s": {"600 K": 1.4e-05, "900 K": 0.0017}, "undoped_conductivity_over_relaxation_time_by_axis_1e18_per_ohm_m_s": {"a": {"600 K": 2e-05, "900 K": 0.0025}, "c": {"600 K": 1.5e-06, "900 K": 0.00017}}, "undoped_carriers_of_each_sign_per_cm3": {"600 K": 130000000000000.0, "900 K": 1.7e+16}, "fermi_level_below_the_valence_band_top_eV": {"300 K": [-0.09, -0.03, 0.06, 0.33], "600 K": [-0.23, -0.1, 0.04, 0.32], "900 K": [-0.39, -0.2, -0.01, 0.31]}, "conductivity_mass_in_electron_masses": {"300 K": [0.56, 0.57, 0.64, 0.94], "600 K": [0.66, 0.67, 0.72, 0.96], "900 K": [0.75, 0.75, 0.79, 0.99]}, "seebeck_mass_in_electron_masses": {"300 K": [0.94, 0.92, 0.8, 1.3], "600 K": [0.84, 0.84, 0.82, 1.1], "900 K": [0.87, 0.87, 0.88, 1.0]}, "highest_power_factor_over_relaxation_time_1e10_W_per_m_K2_s": {"300 K": 5.7, "600 K": 13, "900 K": 24}, "doping_at_that_power_factor_per_cm3": {"300 K": 4e+19, "600 K": 8e+20, "900 K": 6e+20}, "seebeck_coefficient_at_that_power_factor_microvolt_per_K": {"300 K": 170, "600 K": 74, "900 K": 114}, "with_a_coefficient_of_at_least_100_microvolt_per_K": {"highest_power_factor_over_relaxation_time_1e10_W_per_m_K2_s": {"600 K": 12}, "doping_at_that_power_factor_per_cm3": {"600 K": 1e+20}, "seebeck_coefficient_at_that_power_factor_microvolt_per_K": {"600 K": 157}}, "gap_of_these_bands_eV": 1.33}, "ground_state": {"method": "r²SCAN+rVV10", "program": "dft", "energy_above_hull_meV_per_atom": 56, "magnetic_order": "none"}, "notes_on_the_results": {"notes": ["The bands are r²SCAN's, corrected by a fit to HSE06's own levels at 45 k-points. Near the edges the fit misses a point that is left out of it by about 2 meV, on average.", "The bands have a gap of 1.33 eV, against a gap of 0.85 eV in r²SCAN with spin–orbit coupling.", "Within 0.3 eV of their top, the valence bands have maxima at Γ (one valley) and at Γ (one valley, 0.24 eV lower).", "The sums count the calculated bands' states within 1.2 eV of the band edges, with BoltzTraP2's limit on the Fermi function's argument (fd._FD_XMAX) set to 60. For the second set, our script finds the mean squared velocity at each energy in bins of 0.005 meV, on up to eight randomly shifted k-meshes.", "BoltzTraP2 interpolated the bands from 156 k-points that symmetry leaves distinct, and misses further points near the edges by about 1 meV. The crystal's lattice planes lie up to 9.2 Å apart, so each k-point near a band edge was put on a line of 12 across the zone, at right angles to those planes. As a check, the sums were repeated with lines of half as many, and with a Fourier series that is smoother from one line to the next, each time with other random shifts. That changes the given tables of Seebeck coefficients and conductivities by 4% or less, with a coefficient's size taken as at least 86 μV/K and at most 500. The values along an axis are null wherever it conducts under 2% as well as the best, since the fit's errors of a few meV can exceed the bands' own dispersion along it.", "The undoped values hang on the gap, and the coefficient above all on the assumption that electrons and holes have the same relaxation time. At 600 and 900 K they hold only for a perfect crystal, since a real one's defects can outnumber so few carriers. At 300 K so few carriers cross the gap that they aren't given.", "The values without an axis are for grains of all orientations side by side. It can conduct under 5% as well along c as it does at best, so the coefficient there is of little use, and a few carriers of the other sign can set it.", "The highest power factor is sought among the dopings of 10¹⁷ to 10²¹ per cm³ that give the coefficient the carriers' own sign, and leave the Fermi level within 0.5 eV of the gap. At 600 K its coefficient is under 100 μV/K in size, so the carriers' own conduction of heat would leave a poor thermoelectric."]}, "run_times": {"this_property": ["r²SCAN single point, 2 runs (8 atoms): 6 s (75 k-points) and 9 s (192 k-points) on 4 vCPUs (Intel Xeon).", "r²SCAN single point with band energies, 6 runs (8 atoms, 128 k-points): from 9 s (bands at 3 k-points) to 19 s (bands at 72 k-points) on 4 vCPUs, summing to 67 s.", "r²SCAN+SOC single point with band energies, 3 runs (8 atoms, 100 k-points): from 7 s (bands at 30 k-points) to 25 s (bands at 50 k-points) on 16 vCPUs, summing to 41 s.", "r²SCAN+SOC single point with band energies (8 atoms, 100 k-points, bands at 6 k-points): 26 s on 4 vCPUs (Intel Xeon).", "Gaussian-process model of a hybrid's correction to the bands, 3 runs: 1 s each on 4 vCPUs (Intel Xeon), summing to 3 s.", "HSE06+SOC single point with band energies, 2 runs (8 atoms, 18 k-points, light settings): 53 s (bands at 22 k-points) and 1.8 min (bands at 17 k-points) on 16 vCPUs.", "r²SCAN+SOC single point with band energies (8 atoms, 100 k-points, bands at 66 k-points): 55 s on 16 vCPUs (Intel Xeon).", "BoltzTraP2, band interpolation and Boltzmann transport, 3 runs (8 atoms, 6 bands): from 9 s (121 irreducible k-points) to 11 s (156 irreducible k-points) on 4 vCPUs (AMD EPYC), summing to 29 s.", "BoltzTraP2, band interpolation and search for valleys (8 atoms, 6 bands, 96 irreducible k-points): 4 s on 4 vCPUs (AMD EPYC).", "Together these used 77 vCPU-minutes."]}}